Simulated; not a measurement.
{"formula": "Cs2Pt3Se4", "space_group": "Fmmm", "property": "lattice thermal conductivity", "of": {"temperature_K": 300}, "method": {"name": "the phonons' Boltzmann equation with three-phonon, four-phonon and isotope scattering, and wave-like tunnelling between branches, on forces from r²SCAN+rVV10", "program": "The DFT code, phono3py 4.13 and FourPhonon 1.3, with our own scripts for the force constants", "known_error": "In our test of r²SCAN near 300 K on 44 crystals that are bonded in three dimensions, it lay typically 13% above single crystals' measured values and 50% above polycrystals', and one in ten was off by a factor of 2."}, "notes": ["The crystal is taken as perfectly ordered, and any mixing of its elements on one kind of site, as in a solid solution, would usually lower the conductivity, and greatly if their masses differ widely.", "The conductivity is a mean over directions, for the perfect lattice as it is at 0 K, whether or not that survives to this temperature.", "The force constants were fitted to the forces in 132 randomly displaced supercells, with Born charges found by perturbation theory with r²SCAN.", "The strongest bonds set the cubic forces' share, which says little of a loosely held atom.", "The carriers' medians are weighted by the heat that each mode carries, and that of the free path needn't be the product of the other two. These medians follow whichever modes still carry the heat, so more scattering can raise them.", "The carriers' speed along a direction is only its part that way, and the figures that name no direction are of the mean.", "Branches are counted from the lowest at each wavevector.", "The phonons' mesh has 1,100 wavevectors, and a listed mode's share of the heat is that of all its equivalent wavevectors together. The modes nearest Γ also stand for the longer waves that the mesh misses, so their shares, and those of the lowest frequencies, depend on the mesh. The four-phonon rates are sampled at random, so the lifetime and share of a mode that is scattered mostly that way can be far off.", "Tunnelling between branches is in the conductivity, and is left out of the shares of the heat and of the medians.", "An element's sites are numbered in the order in which the structure lists them.", "Wavevectors q are in the reciprocal axes of the conventional cell.", "The values leave out spin–orbit coupling.", "The remaining notes are on the crystal's structure and ground state.", "The gap in r²SCAN+rVV10 is typically 20 to 30% too narrow, by our tests."], "values": {"conductivity_W_per_m_K": 2.0, "conductivity_by_axis_W_per_m_K": {"a": 2.9, "b": 2.6, "c": 0.48}, "isotopically_pure_conductivity_W_per_m_K": 2.0, "conductivity_in_100_nm_grains_W_per_m_K": 1.6, "conductivity_by_axis_within_one_100_nm_grain_W_per_m_K": {"a": 2.2, "b": 2.1, "c": 0.35}, "frequency_below_which_heat_is_carried_in_100_nm_grains_cm-1": {"50%": 41, "90%": 92}, "percent_of_heat_by_the_lowest_three_branches_in_100_nm_grains": 55, "lattice_thermal_diffusivity_mm2_per_s": 1.4, "isochoric_heat_capacity_MJ_per_m3_K": 1.4, "heat_carriers": {"median_free_path_nm": 16, "median_speed_km_per_s": 1.3, "median_lifetime_ps": 12, "percent_of_heat_capacity_that_carries_half_the_heat": 3.2}, "heat_carriers_along_the_best_direction": {"median_speed_km_per_s": 1.1, "median_lifetime_ps": 12, "percent_of_heat_capacity_that_carries_half_the_heat": 2.4}, "heat_carriers_along_the_worst_direction": {"median_speed_km_per_s": 0.67, "median_lifetime_ps": 20, "percent_of_heat_capacity_that_carries_half_the_heat": 0.39}, "frequency_below_which_heat_is_carried_cm-1": {"50%": 36, "90%": 89}, "percent_of_heat_by_frequency_cm-1": {"0 to 20": 23, "20 to 40": 33, "40 to 60": 14, "60 to 80": 15, "80 to 100": 9, "100 to 120": 2, "over 120": 5}, "percent_of_heat_by_branch": {"1": 17, "2": 18, "3": 27, "4": 3, "5": 1, "6": 2, "7 to 27": 32}, "modes_that_carry_the_most_heat": [{"branch": 3, "at": "q = (1/11, 0, 1/5)", "equivalent_wavevectors": 4, "frequency_cm-1": 14, "speed_km_per_s": 2.6, "lifetime_ps": 56, "percent_of_heat": 1.8}, {"branch": 3, "at": "q = (1/11, 0, 0)", "equivalent_wavevectors": 2, "frequency_cm-1": 13, "speed_km_per_s": 2.9, "lifetime_ps": 83, "percent_of_heat": 1.7}, {"branch": 3, "at": "q = (0, 1/5, 0)", "equivalent_wavevectors": 2, "frequency_cm-1": 17, "speed_km_per_s": 2.9, "lifetime_ps": 57, "percent_of_heat": 1.7}, {"branch": 3, "at": "q = (1/11, 1/5, 1/5)", "equivalent_wavevectors": 8, "frequency_cm-1": 23, "speed_km_per_s": 2.7, "lifetime_ps": 24, "percent_of_heat": 1.5}, {"branch": 3, "at": "q = (1/11, 1/5, 0)", "equivalent_wavevectors": 4, "frequency_cm-1": 21, "speed_km_per_s": 2.8, "lifetime_ps": 28, "percent_of_heat": 1.2}, {"branch": 3, "at": "q = (0, 1/5, 1/5)", "equivalent_wavevectors": 4, "frequency_cm-1": 20, "speed_km_per_s": 2.6, "lifetime_ps": 29, "percent_of_heat": 1.1}, {"branch": 3, "at": "q = (2/11, 1/5, 1/5)", "equivalent_wavevectors": 8, "frequency_cm-1": 31, "speed_km_per_s": 2.6, "lifetime_ps": 20, "percent_of_heat": 1.0}, {"branch": 3, "at": "q = (1/11, 2/5, 1/5)", "equivalent_wavevectors": 8, "frequency_cm-1": 37, "speed_km_per_s": 2.6, "lifetime_ps": 19, "percent_of_heat": 0.9}], "heat_capacity_weighted_anharmonic_linewidth_percent_of_frequency": 1.1, "cubic_forces_at_classical_thermal_displacements_percent_of_harmonic": 21, "four_phonon_percent_of_heat_carrying_phonons_scattering": 16, "tunnelling_percent_of_conductivity": 4}, "structure": {"cell": {"a": 6.613, "b": 11.379, "c": 13.627}, "sites": [["Cs", "8i", 0, 0, 0.3525], ["Pt", "4a", 0, 0, 0], ["Pt", "8e", 0.25, 0.25, 0], ["Se", "16m", 0, 0.1674, 0.1157]], "relaxed_in": "r²SCAN+rVV10", "starting_structure": "a calculated one from the Materials Project"}, "ground_state": {"method": "r²SCAN+rVV10", "program": "dft", "energy_above_hull_meV_per_atom": 0, "magnetic_order": "none"}, "notes_on_the_results": {"notes": ["The conductivity would be 25% higher without four-phonon scattering, and 3% lower in the relaxation-time approximation.", "Our own correction for the longest sound waves, which phono3py's mesh samples poorly, gives 6% of the conductivity.", "The grains' walls are taken to scatter every phonon. The conductivity in grains includes 0.07 W/(m K) of tunnelling, which was calculated again with the walls' scattering added to the modes' widths. The values by axis within one grain include tunnelling.", "Tunnelling isn't calculated again for the mean values without four-phonon scattering and with one isotope of each element, but is held at 0.07 W/(m K).", "By the fitted force constants, the lowest optical mode at Γ is 52 cm⁻¹, moving the atoms mostly along c, with 75% of its kinetic energy on Cs and 16% on Pt (11% on Pt1); and the lowest mode of the waves that double the cell, at the zone-boundary point q = (0, 0, 1), is 12 cm⁻¹, moving the atoms mostly along a, with 56% of its kinetic energy on Pt (38% on Pt2 and 18% on Pt1), 30% on Se and 15% on Cs. Under 40 cm⁻¹ the fit can be off by tens of cm⁻¹, and can hide a weak instability. A mode can be low because its atoms are heavy, so these shares needn't show which atom is held most loosely.", "A separate calculation of its harmonic spectrum, by frozen waves, found no imaginary mode at its own wavevectors."]}, "run_times": {"this_property": ["Drawing of randomly displaced supercells: 2 s on 4 vCPUs (AMD EPYC).", "r²SCAN+rVV10 single point, 132 runs: from 10 s (36 atoms, 6 k-points) to 40 s (45 atoms, 2×2×2 k-mesh) on 16 vCPUs, summing to 37 min.", "r²SCAN+rVV10 single point, 4 runs (27 atoms, 2×2×2 k-mesh): 28 to 32 s each on 4 vCPUs (AMD EPYC), summing to 2.0 min.", "r²SCAN DFPT permittivity and Born charges with their ground state (9 atoms, 63 k-points, 243-point k-mesh for the density and further k-points of its own for the field's response): 55 s on 16 vCPUs (AMD EPYC).", "phono3py and FourPhonon, phonon Boltzmann transport with three-phonon scattering and randomly sampled four-phonon processes, after a fit of force constants to given forces (9 atoms, 1,100 three-phonon q-points): 4.0 min on 16 vCPUs (Intel Xeon).", "Together these used 11 vCPU-hours."]}}